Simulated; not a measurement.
{"formula": "Cs2TeI6", "space_group": "Fm-3m", "property": "self-trapping of a carrier as a small polaron", "of": {"carrier": "electron"}, "method": {"name": "r²SCAN+rVV10 supercell at one k-point, searched from several distortions in PBEsol, with the carrier's self-interaction avoided by taking its energy from an orbital of the distorted, neutral cell and its forces from a run with a twentieth of it, and corrected for the cell's size", "program": "VASP 6.6.1, with our DFT code for the permittivities, and pydefect 0.10.1 for the correction", "known_error": "In 34 cases in oxides and halides, of which only three were free holes, it agreed with measurement on whether a carrier traps itself."}, "notes": ["The supercell has 54 atoms, and its images lie 14.3 Å apart. In that cell, at one mean-value k-point, away from Γ, VASP relaxed one starting distortion with PBEsol, and then with r²SCAN+rVV10 the lowest that stayed localised. In r²SCAN+rVV10, at that k-point, the undistorted cell's lowest empty orbital is 51% on I and 49% on Te, counting only what lies within spheres about the atoms, which would miss much of it if it is s-like. The electron's level is the energy of the lowest empty orbital of the distorted, neutral cell.", "A starting distortion around a single atom was calculated for Te, and for no other element.", "The values leave out spin–orbit coupling.", "The remaining notes are on the crystal's structure and ground state.", "The gap of a halide in r²SCAN+rVV10 is typically 25 to 35% too narrow, by our tests.", "With spin–orbit coupling a gap in r²SCAN+rVV10 is usually too narrow, so it needn't be nearer the real one than the gap without."], "structure": {"cell": {"a": 11.683}, "sites": [["Cs", "8c", 0.25, 0.25, 0.25], ["Te", "4a", 0, 0, 0], ["I", "24e", 0.252, 0, 0]], "relaxed_in": "r²SCAN+rVV10", "starting_structure": "a calculated one from the Materials Project"}, "values": {"trapping_energy_eV": 0.0}, "ground_state": {"method": "r²SCAN+rVV10", "program": "our DFT code", "energy_above_hull_meV_per_atom": 0, "magnetic_order": "none"}, "notes_on_the_results": {"notes": ["A localised electron is only metastable, and costs 0.08 eV more than a free one at the conduction-band bottom. So the trapping energy is given as 0, though that cost is within this method's error. Its level lies 0.47 eV below that edge, and the distortion costs 0.55 eV.", "38% of its orbital is on one Te, with 41% in all on two I nearby. The Te's 6 bonds to I, of 2.95 Å, change by between −0.01 and +0.30 Å.", "These energies already include pydefect's correction for the cell's small size, mostly for the ions' polarisation beyond it. It lowers the electron's energy by 0.12 eV and deepens its level by 0.23 eV, but those parts depend on the supercell, and only the totals belong to the crystal. The correction uses a high-frequency permittivity of 5.2, and a static permittivity of 9.0."]}, "run_times": {"this_property": ["Our DFT code, r²SCAN single point, 2 runs (9 atoms): 7 s (3×3×3 k-mesh) and 9 s (5×5×5 k-mesh) on 4 vCPUs (Intel Xeon).", "Our DFT code, r²SCAN single point with band energies, 3 runs (9 atoms, 3×3×3 k-mesh): from 9 s (bands at 15 k-points) to 11 s (bands at 22 k-points) on 4 vCPUs (Intel Xeon), summing to 30 s.", "Our DFT code, r²SCAN DFPT Γ-point phonons, permittivity and Born charges with their ground state (9 atoms, 4×4×4 k-mesh, further k-points of its own for the field's response): 54 s on 16 vCPUs (Intel Xeon).", "pydefect, finite-size charge corrections, 2 runs: 3 s each on 4 vCPUs (AMD EPYC)."]}}